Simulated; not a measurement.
{"series": "Responses to fields and strains: AlN with n In on cation sites, in a cell of 48 formula units, with the dopants in quasi-random arrangement 2, stress-free", "what_changes": "the number n", "about": "These values are gathered from the members' own records, and the series may have further members that aren't given here. A pair of members is compared in the methods that have both. The methods disagree on it if two put it in opposite orders, each by more than any stated margin, and it's otherwise too close to tell if one is within that margin. Signs are counted likewise. A percentage is null where the mean size is within the margin. Agreement between methods doesn't show that they're right.", "quantities": [{"quantity": "the wurtzite phase's static permittivity along c", "methods_and_checks": ["DFT, for one domain at 0 K, from structures that the learned potential PET-MAD proposed. Each functional has its own relaxations. Against measurements, the static permittivity of stress-free cells in r²SCAN+rVV10 had errors of −35 to +15% (9 values) in AlN and its alloys."], "members": [{"member": "n = 0 (Al48N48)", "r²SCAN+rVV10": 9.15, "r²SCAN": 9.17, "PBEsol": 9.79, "LDA": 9.53, "HSE06": 9.15}, {"member": "n = 4 (Al44In4N48)", "r²SCAN+rVV10": 9.45, "r²SCAN": 9.48, "PBEsol": 10.11, "LDA": 9.82, "HSE06": 9.41}, {"member": "n = 8 (Al40In8N48)", "r²SCAN+rVV10": 9.75, "r²SCAN": 9.79, "PBEsol": 10.41, "LDA": 10.09, "HSE06": 9.66}, {"member": "n = 12 (Al36In12N48)", "r²SCAN+rVV10": 10.1, "r²SCAN": 10.15, "PBEsol": 10.78, "LDA": 10.43, "HSE06": 9.96}], "agreement": {"margin": 0.05, "all methods": {"on_each_member's_sign": {"agree": 4, "disagree": 0}, "on_each_pair's_order": {"agree": 6, "disagree": 0}}, "r²SCAN against r²SCAN+rVV10": {"on_each_member's_sign": {"agree": 4, "disagree": 0}, "on_each_pair's_order": {"agree": 6, "disagree": 0}, "mean_difference": 0.035, "mean_absolute_difference_as_percent_of_the_mean_size": 0.4, "mean_absolute_difference_in_changes_between_members_as_percent_of_their_mean_size": 3.2}, "PBEsol against r²SCAN+rVV10": {"on_each_member's_sign": {"agree": 4, "disagree": 0}, "on_each_pair's_order": {"agree": 6, "disagree": 0}, "mean_difference": 0.66, "mean_absolute_difference_as_percent_of_the_mean_size": 6.9, "mean_absolute_difference_in_changes_between_members_as_percent_of_their_mean_size": 3.8}, "LDA against r²SCAN+rVV10": {"on_each_member's_sign": {"agree": 4, "disagree": 0}, "on_each_pair's_order": {"agree": 6, "disagree": 0}, "mean_difference": 0.355, "mean_absolute_difference_as_percent_of_the_mean_size": 3.7, "mean_absolute_difference_in_changes_between_members_as_percent_of_their_mean_size": 5.7}, "HSE06 against r²SCAN+rVV10": {"on_each_member's_sign": {"agree": 4, "disagree": 0}, "on_each_pair's_order": {"agree": 6, "disagree": 0}, "mean_difference": -0.0675, "mean_absolute_difference_as_percent_of_the_mean_size": 0.7, "mean_absolute_difference_in_changes_between_members_as_percent_of_their_mean_size": 14.9}}}, {"quantity": "the wurtzite phase's e33, in C/m²", "methods_and_checks": ["DFT, for one domain at 0 K, from structures that the learned potential PET-MAD proposed. Each functional has its own relaxations. Against measurements, the constants e of stress-free cells in r²SCAN+rVV10 had errors of −13 to +24% (14 values) in AlN and its alloys."], "members": [{"member": "n = 0 (Al48N48)", "r²SCAN+rVV10": 1.51, "r²SCAN": 1.46, "PBEsol": 1.59, "LDA": 1.64, "HSE06": 1.53}, {"member": "n = 4 (Al44In4N48)", "r²SCAN+rVV10": 1.44, "r²SCAN": 1.39, "PBEsol": 1.49, "LDA": 1.55, "HSE06": 1.45}, {"member": "n = 8 (Al40In8N48)", "r²SCAN+rVV10": 1.37, "r²SCAN": 1.32, "PBEsol": 1.4, "LDA": 1.46, "HSE06": 1.37}, {"member": "n = 12 (Al36In12N48)", "r²SCAN+rVV10": 1.35, "r²SCAN": 1.3, "PBEsol": 1.36, "LDA": 1.41, "HSE06": 1.33}], "agreement": {"margin": 0.015, "all methods": {"on_each_member's_sign": {"agree": 4, "disagree": 0}, "on_each_pair's_order": {"agree": 6, "disagree": 0}}, "r²SCAN against r²SCAN+rVV10": {"on_each_member's_sign": {"agree": 4, "disagree": 0}, "on_each_pair's_order": {"agree": 6, "disagree": 0}, "mean_difference": -0.05, "mean_absolute_difference_as_percent_of_the_mean_size": 3.5, "mean_absolute_difference_in_changes_between_members_as_percent_of_their_mean_size": 0.0}, "PBEsol against r²SCAN+rVV10": {"on_each_member's_sign": {"agree": 4, "disagree": 0}, "on_each_pair's_order": {"agree": 6, "disagree": 0}, "mean_difference": 0.0425, "mean_absolute_difference_as_percent_of_the_mean_size": 3.0, "mean_absolute_difference_in_changes_between_members_as_percent_of_their_mean_size": 41.8}, "LDA against r²SCAN+rVV10": {"on_each_member's_sign": {"agree": 4, "disagree": 0}, "on_each_pair's_order": {"agree": 6, "disagree": 0}, "mean_difference": 0.0975, "mean_absolute_difference_as_percent_of_the_mean_size": 6.9, "mean_absolute_difference_in_changes_between_members_as_percent_of_their_mean_size": 41.8}, "HSE06 against r²SCAN+rVV10": {"on_each_member's_sign": {"agree": 4, "disagree": 0}, "on_each_pair's_order": {"agree": 6, "disagree": 0}, "mean_difference": 0.0025, "mean_absolute_difference_as_percent_of_the_mean_size": 0.9, "mean_absolute_difference_in_changes_between_members_as_percent_of_their_mean_size": 23.6}}}, {"quantity": "the wurtzite phase's d33 with its plane clamped, in pm/V", "methods_and_checks": ["DFT, for one domain at 0 K, from structures that the learned potential PET-MAD proposed. Each functional has its own relaxations. Against measurements, the constants d of stress-free cells in r²SCAN+rVV10 had errors of −22 to +28% (9 values) in AlN and its alloys."], "members": [{"member": "n = 0 (Al48N48)", "r²SCAN+rVV10": 3.92, "r²SCAN": 3.81, "PBEsol": 4.48, "LDA": 4.43, "HSE06": 4.02}, {"member": "n = 4 (Al44In4N48)", "r²SCAN+rVV10": 3.87, "r²SCAN": 3.75, "PBEsol": 4.32, "LDA": 4.28, "HSE06": 3.92}, {"member": "n = 8 (Al40In8N48)", "r²SCAN+rVV10": 3.8, "r²SCAN": 3.68, "PBEsol": 4.15, "LDA": 4.11, "HSE06": 3.8}, {"member": "n = 12 (Al36In12N48)", "r²SCAN+rVV10": 3.91, "r²SCAN": 3.78, "PBEsol": 4.18, "LDA": 4.12, "HSE06": 3.85}], "agreement": {"margin": 0.05, "all methods": {"on_each_member's_sign": {"agree": 4, "disagree": 0}, "on_each_pair's_order": {"agree": 2, "disagree": 0, "too_close_to_tell": 4}}, "r²SCAN against r²SCAN+rVV10": {"on_each_member's_sign": {"agree": 4, "disagree": 0}, "on_each_pair's_order": {"agree": 3, "disagree": 0, "too_close_to_tell": 3}, "mean_difference": -0.12, "mean_absolute_difference_as_percent_of_the_mean_size": 3.1, "mean_absolute_difference_in_changes_between_members_as_percent_of_their_mean_size": 15.0}, "PBEsol against r²SCAN+rVV10": {"on_each_member's_sign": {"agree": 4, "disagree": 0}, "on_each_pair's_order": {"agree": 2, "disagree": 0, "too_close_to_tell": 4}, "mean_difference": 0.408, "mean_absolute_difference_as_percent_of_the_mean_size": 10.5, "mean_absolute_difference_in_changes_between_members_as_percent_of_their_mean_size": 242.5}, "LDA against r²SCAN+rVV10": {"on_each_member's_sign": {"agree": 4, "disagree": 0}, "on_each_pair's_order": {"agree": 2, "disagree": 0, "too_close_to_tell": 4}, "mean_difference": 0.36, "mean_absolute_difference_as_percent_of_the_mean_size": 9.3, "mean_absolute_difference_in_changes_between_members_as_percent_of_their_mean_size": 250.0}, "HSE06 against r²SCAN+rVV10": {"on_each_member's_sign": {"agree": 4, "disagree": 0}, "on_each_pair's_order": {"agree": 2, "disagree": 0, "too_close_to_tell": 4}, "mean_difference": 0.0225, "mean_absolute_difference_as_percent_of_the_mean_size": 1.4, "mean_absolute_difference_in_changes_between_members_as_percent_of_their_mean_size": 132.5}}}, {"quantity": "the wurtzite phase's thickness coupling kt², in %", "methods_and_checks": ["DFT, for one domain at 0 K, from structures that the learned potential PET-MAD proposed. Each functional has its own relaxations. Against measurements, the coupling of stress-free cells in r²SCAN+rVV10 had errors of −4 to +94% (7 values) in AlN and its alloys."], "members": [{"member": "n = 0 (Al48N48)", "r²SCAN+rVV10": 6.8, "r²SCAN": 6.4, "PBEsol": 7.6, "LDA": 7.9, "HSE06": 7.1}, {"member": "n = 4 (Al44In4N48)", "r²SCAN+rVV10": 6.2, "r²SCAN": 5.9, "PBEsol": 6.7, "LDA": 7.1, "HSE06": 6.4}, {"member": "n = 8 (Al40In8N48)", "r²SCAN+rVV10": 5.7, "r²SCAN": 5.3, "PBEsol": 5.9, "LDA": 6.3, "HSE06": 5.7}, {"member": "n = 12 (Al36In12N48)", "r²SCAN+rVV10": 5.6, "r²SCAN": 5.2, "PBEsol": 5.6, "LDA": 5.9, "HSE06": 5.5}], "agreement": {"margin": 0.15, "all methods": {"on_each_member's_sign": {"agree": 4, "disagree": 0}, "on_each_pair's_order": {"agree": 5, "disagree": 0, "too_close_to_tell": 1}}, "r²SCAN against r²SCAN+rVV10": {"on_each_member's_sign": {"agree": 4, "disagree": 0}, "on_each_pair's_order": {"agree": 5, "disagree": 0, "too_close_to_tell": 1}, "mean_difference": -0.375, "mean_absolute_difference_as_percent_of_the_mean_size": 6.2, "mean_absolute_difference_in_changes_between_members_as_percent_of_their_mean_size": 7.3}, "PBEsol against r²SCAN+rVV10": {"on_each_member's_sign": {"agree": 4, "disagree": 0}, "on_each_pair's_order": {"agree": 5, "disagree": 0, "too_close_to_tell": 1}, "mean_difference": 0.375, "mean_absolute_difference_as_percent_of_the_mean_size": 6.2, "mean_absolute_difference_in_changes_between_members_as_percent_of_their_mean_size": 65.9}, "LDA against r²SCAN+rVV10": {"on_each_member's_sign": {"agree": 4, "disagree": 0}, "on_each_pair's_order": {"agree": 5, "disagree": 0, "too_close_to_tell": 1}, "mean_difference": 0.725, "mean_absolute_difference_as_percent_of_the_mean_size": 11.9, "mean_absolute_difference_in_changes_between_members_as_percent_of_their_mean_size": 65.9}, "HSE06 against r²SCAN+rVV10": {"on_each_member's_sign": {"agree": 4, "disagree": 0}, "on_each_pair's_order": {"agree": 5, "disagree": 0, "too_close_to_tell": 1}, "mean_difference": 0.1, "mean_absolute_difference_as_percent_of_the_mean_size": 2.5, "mean_absolute_difference_in_changes_between_members_as_percent_of_their_mean_size": 34.1}}}, {"quantity": "the wurtzite phase's C33, in GPa", "methods_and_checks": ["DFT, for one domain at 0 K, from structures that the learned potential PET-MAD proposed. Each functional has its own relaxations. Against measurements, the stiffness of stress-free cells in r²SCAN+rVV10 had errors of −16 to +14% (19 values) in AlN and its alloys."], "members": [{"member": "n = 0 (Al48N48)", "r²SCAN+rVV10": 384.0, "r²SCAN": 384.0, "PBEsol": 354.0, "LDA": 371.0, "HSE06": 381.0}, {"member": "n = 4 (Al44In4N48)", "r²SCAN+rVV10": 372.0, "r²SCAN": 371.0, "PBEsol": 345.0, "LDA": 362.0, "HSE06": 370.0}, {"member": "n = 8 (Al40In8N48)", "r²SCAN+rVV10": 361.0, "r²SCAN": 360.0, "PBEsol": 338.0, "LDA": 355.0, "HSE06": 361.0}, {"member": "n = 12 (Al36In12N48)", "r²SCAN+rVV10": 345.0, "r²SCAN": 343.0, "PBEsol": 325.0, "LDA": 342.0, "HSE06": 346.0}], "agreement": {"margin": 1.5, "all methods": {"on_each_member's_sign": {"agree": 4, "disagree": 0}, "on_each_pair's_order": {"agree": 6, "disagree": 0}}, "r²SCAN against r²SCAN+rVV10": {"on_each_member's_sign": {"agree": 4, "disagree": 0}, "on_each_pair's_order": {"agree": 6, "disagree": 0}, "mean_difference": -1.0, "mean_absolute_difference_as_percent_of_the_mean_size": 0.3, "mean_absolute_difference_in_changes_between_members_as_percent_of_their_mean_size": 4.7}, "PBEsol against r²SCAN+rVV10": {"on_each_member's_sign": {"agree": 4, "disagree": 0}, "on_each_pair's_order": {"agree": 6, "disagree": 0}, "mean_difference": -25.0, "mean_absolute_difference_as_percent_of_the_mean_size": 6.8, "mean_absolute_difference_in_changes_between_members_as_percent_of_their_mean_size": 26.6}, "LDA against r²SCAN+rVV10": {"on_each_member's_sign": {"agree": 4, "disagree": 0}, "on_each_pair's_order": {"agree": 6, "disagree": 0}, "mean_difference": -8.0, "mean_absolute_difference_as_percent_of_the_mean_size": 2.2, "mean_absolute_difference_in_changes_between_members_as_percent_of_their_mean_size": 26.6}, "HSE06 against r²SCAN+rVV10": {"on_each_member's_sign": {"agree": 4, "disagree": 0}, "on_each_pair's_order": {"agree": 6, "disagree": 0}, "mean_difference": -1.0, "mean_absolute_difference_as_percent_of_the_mean_size": 0.4, "mean_absolute_difference_in_changes_between_members_as_percent_of_their_mean_size": 10.9}}}]}